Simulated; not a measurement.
{"formula": "BaLaCo4As4", "space_group": "P4/mmm", "property": "magnetocrystalline anisotropy and orbital moments", "method": {"name": "r²SCAN with spin–orbit coupling, in the projected form, by second variation, summed by tetrahedra, without the spins' canting", "program": "dft", "known_error": "On 20 ferromagnetic metals in our tests, given their measured structures and orders, it had the measured easy direction for 16 and the anisotropy constant within a factor of two for 10, but another order can reverse its sign. r²SCAN has no unique form for spins that can tilt. On 60 random magnets with small cells, in the DFT code but with smearing, older PAW data and coarser k-meshes, the spin–orbit part in its multicollinear form, which we trust less, differed from the projected form's by a median of 21%, and had the other sign for 6."}, "notes": ["The anisotropy is for 0 K, and includes the dipolar energy. We haven't tested the orbital moments against measurements.", "The remaining notes are on the crystal's structure and ground state.", "r²SCAN puts the magnetic metals Cr, Fe and Co too low in energy beside many of their compounds, so one that has been made can seem unstable, most of all where that element is among its competing phases.", "r²SCAN can give a metal moments that are too large, or that the real one lacks, and can choose the wrong order."], "caution": "The crystal's structure or ground state is in some doubt; see the notes after the results.", "structure": {"cell": {"a": 4.05, "c": 11.341}, "sites": [["Ba", "1a", 0, 0, 0], ["La", "1d", 0.5, 0.5, 0.5], ["Co", "4i", 0, 0.5, 0.2693], ["As", "2g", 0, 0, 0.3682], ["As", "2h", 0.5, 0.5, 0.168]], "relaxed_in": "r²SCAN", "starting_structure": "a calculated one, made by putting other elements into a structure from the Materials Project or the Crystallography Open Database and relaxing it with the learned potential PET-OMat"}, "values": {"anisotropy_constant_MJ_per_m3": -0.71, "anisotropy_energy_meV_per_magnetic_atom": -0.21, "easy_plane_at_right_angles_to": "c", "direction_is_clear_of_the_k_point_error": true, "orbital_moments_μB": {"spins along c": {"La": -0.006, "Co": 0.038}, "spins along a": {"La": 0.01, "Co": 0.045}}}, "ground_state": {"method": "r²SCAN", "program": "dft", "energy_above_hull_meV_per_atom": 36, "magnetic_order": "antiferromagnetic", "kind_of_order_is_decided_in_this_method": false}, "notes_on_the_results": {"notes": ["In the calculated order, spins are parallel out to 5.96 Å, and opposed in all of the Co–Co pairs at 6.11 Å and in none at 6.40 Å. The real crystal's pattern can be another.", "Spin–orbit coupling is added to the collinear state by second variation. In r²SCAN the spin moments within atomic spheres are La ±0.07, Co ±0.98 μB.", "The spins lie in the plane at right angles to c. Along c they cost 0.206 meV per magnetic atom more, so K = −0.71 MJ/m³, to within about 0.01 from the k-points and how they are summed.", "In meV per magnetic atom, the energy along a less that along c is made of −0.199 from spin–orbit coupling in second variation with smearing, +0.006 from removing the smearing and −0.013 from the dipolar fields between the atoms (without a sample's shape). Half the change in each element's spin–orbit energy is Ba −0.022, La −0.049, Co −0.188, As +0.065. That splits what two elements cause together equally between them, and would add up to the first part if second order were exact.", "Orbital moments are means over a site's atoms, projected on orthogonalised (Löwdin) atomic orbitals, in second variation, and positive where parallel to the atom's spin.", "The dipolar part is summed over the spin density of the run without spin–orbit coupling. It leaves out each atom's field on itself, taking an atom to be all the points that lie nearest to it.", "In its projected form, r²SCAN sees the spin density only along the direction that is being tested, so a tilt of the spins away from that direction has no exchange field. Symmetry lets the spins cant when they lie along some of these directions. The projected form leaves out the energy of that canting, which can exceed the whole anisotropy, and reverse its sign.", "The finest k-mesh has 784 points. The directions' energies are summed on it by tetrahedra, which have no smearing but converge more slowly with the k-mesh. The density, the spin and orbital moments and the elements' shares have a Gaussian smearing of 0.1 eV. The PAW data and the cutoff, of 561 eV, are the defaults of the DFT code.", "The remaining notes are on the crystal's structure and ground state.", "The magnetic order is undecided, since the lowest states are too close to rank with confidence."]}, "run_times": {"this_property": ["r²SCAN single point (20 atoms, 98 k-points, spin-polarised): 20 s on 8 vCPUs (Intel Xeon).", "NumPy and SciPy, dipolar sum over the spin density: 8 s on 8 vCPUs (Intel Xeon).", "r²SCAN single point with force-theorem magnetic anisotropy, continued from the converged state, 2 runs (20 atoms, 98 k-points, spin-polarised): 96 s and 5.4 min (784-point k-mesh for the non-self-consistent bands) on 8 vCPUs (Intel Xeon).", "Together these used 60 vCPU-minutes."]}}